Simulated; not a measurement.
{"material": "amorphous SiO₂/largely crystalline HfO₂ with an oxide layer of 75% Po and 25% Dy", "family": "dipole layers between amorphous silica and largely crystalline hafnia", "design": {"dopant": "Dy", "codopant": "Po", "share": 75}, "added_cations_1e14_per_cm2": {"Dy": 1.81, "Po": 5.44}, "method": "Learned potentials made this structure. NEP89 quenched the two films, and PET-MAD relaxed them, and then, with every mass set to 25 u, melted the middle of the stack at 5000 K, held it at 3200 K for 4.5 ps, cooled it to 1400 K in 9 ps and then to 100 K, and relaxed it. r²SCAN in our DFT code at 500 eV (PAW, Γ point, dipole correction) then relaxed it for up to 12 steps, towards 0.12 eV/Å. Atoms tagged 0 stayed where the potentials put them, and those tagged 2 moved as one body. The undoped stacks' and crystalline oxides' values were calculated beforehand in our DFT code, with the same PAW files. A threshold shift is the vacuum step of a blank, which is the same stack with a layer of HfO₂, less this stack's. The learned potential is poor for open 4f shells, so it melted Y in place of Dy, and only the DFT relaxation tells the two apart. There Dy is trivalent, with its 4f electrons held in the core, so their levels are left out of the gap.", "check_against_measurements": "This method missed its check: for six elements, differences between mean shifts were 0.32 V off, where 0.25 was allowed and predicting no change gives 0.44. That supports a large change's direction, and not its size. The other quantities are unchecked. Measured with Dy alone, in other stacks: about −0.25 V from a 1 nm cap, of which an unknown share reached the interface (Van Elshocht et al., Journal of Vacuum Science and Technology B 27, 209, 2009). No measured shift was compared for Po.", "limits": "There is no silicon channel, gate metal or fixed charge, and the layer was put at the interface by hand. The potentials have no explicit long-range electrostatics. PET-MAD's energies favour large dipoles more than r²SCAN's do, so it probably exaggerates differences between layers. The slab's free faces can set its gap. The melt's height is fixed by an assumed volume for each oxide, which the added thickness mostly repeats.", "note": "This is one small glass. Its step scatters from glass to glass by 0.6 to 1.2 V, depending on the layer, so only the mean of many is a prediction. A state's shares are as our DFT code divides it among the atoms, and another division would give other shares.", "caution": "Some of these results are doubtful; see the notes after them.", "zero_of_the_shifts": "The blank only adds HfO₂ to HfO₂, which should shift nothing, yet its vacuum step lies 0.26 ± 0.05 V from that of the stack with no layer, for an unknown cause. So the zero of these shifts is unsure by about that much, and those from the blank were mostly more negative than the measured ones.", "threshold_shift_of_all_cells_V": {"mean": -0.756, "standard_error": 0.068, "cells": 127, "mean_from_the_stack_with_no_layer": -0.495}, "r2SCAN": {"vacuum_step_hafnia_less_silica_eV": -0.565, "slab_gap_eV": 1.481, "highest_filled_state_shares": {"O": 0.33, "Si": 0.02, "Hf": 0.01, "Dy": 0.0, "Po": 0.64}, "lowest_empty_state_shares": {"O": 0.49, "Si": 0.01, "Hf": 0.03, "Dy": 0.02, "Po": 0.46}, "threshold_shift_V": -1.005, "largest_force_left_eV_per_angstrom": 0.776, "dopants": {"Dy": {"effective_coordination_number": 5.41, "oxygen_bond_angstrom": 2.283, "share_of_its_oxygens_on_Si": 0.0, "share_of_its_oxygens_on_Hf": 0.83}, "Po": {"effective_coordination_number": 3.57, "oxygen_bond_angstrom": 2.101, "share_of_its_oxygens_on_Si": 0.25, "share_of_its_oxygens_on_Hf": 0.55}}, "Si_O_Si_bridges": 45, "oxygens_on_one_Si": 6, "O_O_bonds": 1}, "structure_from_the_learned_potentials": {"cell_angstrom": [10.5, 10.5, 30.0], "elements": "O Si Si O O Si Si O O Si O O O O O O Si Si O O O O O Si O O O O O Si O O Si Si Si O O O O O Si O Si O O Si O Si O O O O O O Si Si Si O Si O Si O O O O O Si Si Si O O O O O O O Hf O O Hf Hf O Hf O Hf O O Hf O O O Hf O O Hf O Hf O O Hf O O O O Hf O O O Hf Hf O O O Hf O Hf O Hf O O O Hf O Hf O Hf O O O Hf O O Hf O O Hf O Hf O O O Hf O O O O O O Dy O O Po Dy O O Po Po O O Po O Po O Po O O O", "tags": "01110110100100100000110011110000010110001101001101000110001101001101100012212112121121211212222111121122221221122221211121122112121112212211212211111111111111111111111", "positions_angstrom": [[3.617, 1.126, 7.568], [10.359, 0.844, 12.051], [6.958, 2.251, 11.296], [7.844, 1.257, 10.373], [2.63, 7.328, 5.741], [7.39, 5.424, 11.571], [2.83, 1.219, 11.607], [6.095, 4.151, 5.978], [10.224, 7.84, 10.903], [1.507, 3.139, 6.364], [9.418, 0.23, 6.195], [2.165, 8.446, 10.167], [2.141, 4.634, 6.125], [0.182, 6.115, 6.187], [5.774, 2.721, 10.319], [10.441, 2.784, 6.032], [6.279, 2.517, 6.169], [1.749, 6.162, 6.517], [7.219, 9.412, 7.047], [8.988, 1.961, 8.118], [2.766, 1.639, 10.062], [9.235, 1.686, 12.793], [2.459, 2.173, 5.467], [8.832, 9.543, 7.148], [4.737, 5.841, 15.534], [4.427, 7.928, 11.446], [1.85, 8.123, 12.637], [3.801, 2.254, 12.385], [9.32, 8.074, 6.752], [2.61, 7.685, 8.837], [4.846, 8.746, 6.508], [6.202, 2.205, 7.768], [6.778, 5.261, 6.969], [0.196, 8.251, 12.4], [9.443, 6.507, 7.123], [10.33, 0.994, 10.423], [6.325, 1.571, 12.628], [1.699, 2.822, 7.959], [9.465, 6.393, 8.755], [7.808, 2.2, 5.717], [8.608, 6.642, 14.14], [6.153, 6.149, 10.765], [3.26, 8.761, 6.285], [0.892, 5.537, 10.528], [5.09, 1.649, 5.452], [9.194, 1.832, 6.493], [1.382, 1.436, 12.349], [2.951, 8.649, 11.551], [9.324, 9.931, 8.646], [8.803, 5.645, 10.943], [3.969, 6.852, 9.151], [2.619, 8.9, 7.762], [6.53, 4.688, 8.469], [10.221, 4.351, 12.953], [4.978, 1.941, 13.506], [3.077, 2.262, 8.595], [6.088, 8.315, 7.414], [6.265, 6.781, 6.924], [10.024, 6.382, 10.245], [3.3, 10.2, 11.83], [3.602, 1.123, 5.937], [2.561, 5.107, 13.3], [8.343, 5.433, 6.624], [1.749, 6.509, 8.125], [10.334, 9.812, 12.575], [3.158, 8.164, 16.821], [5.746, 3.326, 8.846], [9.099, 0.904, 9.362], [5.21, 7.322, 10.094], [5.972, 8.356, 9.047], [3.092, 10.142, 5.434], [4.138, 3.494, 8.695], [4.865, 5.878, 18.495], [0.229, 7.912, 22.542], [0.278, 9.663, 24.497], [0.674, 10.435, 18.521], [1.644, 9.661, 23.022], [9.116, 4.664, 19.28], [3.33, 0.916, 18.66], [6.892, 2.654, 23.04], [0.32, 8.023, 20.395], [5.481, 0.909, 22.552], [5.21, 4.568, 20.449], [1.456, 2.552, 20.606], [9.484, 4.405, 24.132], [6.607, 8.062, 18.766], [8.336, 9.659, 24.562], [2.661, 2.822, 18.595], [8.984, 0.949, 18.991], [8.004, 4.404, 22.754], [1.567, 5.264, 16.116], [6.892, 6.155, 23.04], [3.079, 9.659, 24.556], [8.338, 6.158, 24.562], [1.643, 2.66, 23.019], [6.603, 4.193, 18.827], [5.228, 7.726, 20.421], [0.824, 2.456, 17.589], [10.12, 2.681, 15.373], [6.896, 9.656, 23.036], [1.459, 9.718, 20.897], [5.452, 9.289, 16.077], [5.522, 2.654, 24.513], [5.477, 4.404, 22.554], [1.642, 6.161, 23.022], [2.758, 7.912, 22.738], [9.45, 2.618, 20.736], [8.007, 7.906, 22.749], [9.482, 7.907, 24.132], [7.887, 2.659, 19.447], [9.391, 9.658, 20.737], [5.478, 7.9, 22.553], [8.337, 2.654, 24.566], [9.484, 0.908, 24.131], [5.523, 6.153, 24.513], [5.679, 4.608, 17.051], [0.227, 4.41, 22.541], [2.452, 9.543, 18.242], [7.882, 7.813, 14.92], [4.088, 6.189, 20.88], [0.28, 2.66, 24.498], [0.083, 0.814, 20.403], [4.548, 0.838, 14.529], [4.226, 4.408, 24.134], [5.522, 9.657, 24.503], [0.247, 4.265, 20.451], [6.494, 9.514, 20.897], [2.761, 0.909, 22.736], [1.619, 7.776, 18.86], [4.226, 7.908, 24.134], [6.751, 6.175, 20.792], [4.038, 3.053, 20.056], [7.754, 6.164, 19.017], [2.757, 4.413, 22.738], [0.278, 6.158, 24.499], [6.978, 8.238, 16.632], [0.232, 0.914, 22.54], [4.227, 0.907, 24.133], [9.118, 7.592, 19.306], [2.348, 0.001, 16.319], [8.009, 0.907, 22.746], [7.929, 9.628, 19.368], [3.08, 2.66, 24.549], [3.08, 6.162, 24.554], [9.008, 5.328, 15.011], [9.93, 7.276, 13.419], [8.178, 2.586, 17.289], [6.6, 2.842, 20.958], [2.798, 6.201, 17.722], [4.083, 9.184, 19.603], [7.382, 3.792, 11.775], [4.59, 5.293, 13.64], [9.852, 0.827, 16.997], [1.476, 4.614, 18.785], [5.221, 3.413, 14.241], [3.642, 9.454, 15.194], [4.851, 0.699, 20.211], [7.191, 6.181, 17.072], [3.892, 3.708, 17.313], [8.68, 3.356, 14.132], [8.302, 9.572, 17.265], [1.366, 4.096, 11.925], [0.902, 6.148, 20.946], [0.046, 4.295, 16.907], [7.432, 6.059, 13.07], [6.521, 0.873, 19.036], [7.289, 3.237, 16.293]]}, "structure_after_r2SCAN": {"cell_angstrom": [10.5, 10.5, 30.0], "elements": "O Si Si O O Si Si O O Si O O O O O O Si Si O O O O O Si O O O O O Si O O Si Si Si O O O O O Si O Si O O Si O Si O O O O O O Si Si Si O Si O Si O O O O O Si Si Si O O O O O O O Hf O O Hf Hf O Hf O Hf O O Hf O O O Hf O O Hf O Hf O O Hf O O O O Hf O O O Hf Hf O O O Hf O Hf O Hf O O O Hf O Hf O Hf O O O Hf O O Hf O O Hf O Hf O O O Hf O O O O O O Dy O O Po Dy O O Po Po O O Po O Po O Po O O O", "tags": "01110110100100100000110011110000010110001101001101000110001101001101100012212112121121211212222111121122221221122221211121122112121112212211212211111111111111111111111", "positions_angstrom": [[3.617, 1.126, 7.568], [10.477, 0.933, 12.035], [7.038, 2.318, 11.352], [7.942, 1.334, 10.409], [2.63, 7.328, 5.741], [7.369, 5.478, 11.736], [2.954, 1.23, 11.633], [6.095, 4.151, 5.978], [10.078, 7.909, 10.96], [1.507, 3.139, 6.364], [9.418, 0.23, 6.195], [2.134, 8.438, 10.154], [2.141, 4.634, 6.125], [0.182, 6.115, 6.187], [5.882, 2.784, 10.326], [10.441, 2.784, 6.032], [6.279, 2.517, 6.169], [1.749, 6.162, 6.517], [7.219, 9.412, 7.047], [8.988, 1.961, 8.118], [2.841, 1.692, 10.085], [9.451, 1.883, 12.792], [2.459, 2.173, 5.467], [8.832, 9.543, 7.148], [5.585, 5.854, 15.826], [4.436, 7.964, 11.41], [1.85, 8.188, 12.611], [3.957, 2.164, 12.461], [9.32, 8.074, 6.752], [2.61, 7.685, 8.837], [4.846, 8.746, 6.508], [6.202, 2.205, 7.768], [6.778, 5.261, 6.969], [0.211, 8.338, 12.403], [9.443, 6.507, 7.123], [10.412, 1.034, 10.39], [6.458, 1.464, 12.584], [1.699, 2.822, 7.959], [9.465, 6.393, 8.755], [7.808, 2.2, 5.717], [8.748, 6.758, 14.251], [6.202, 6.201, 10.815], [3.26, 8.761, 6.285], [0.832, 5.702, 10.464], [5.09, 1.649, 5.452], [9.194, 1.832, 6.493], [1.502, 1.466, 12.338], [2.965, 8.645, 11.523], [9.324, 9.931, 8.646], [8.756, 5.594, 10.955], [3.969, 6.852, 9.151], [2.619, 8.9, 7.762], [6.53, 4.688, 8.469], [10.563, 4.498, 13.106], [5.161, 1.804, 13.546], [3.077, 2.262, 8.595], [6.088, 8.315, 7.414], [6.265, 6.781, 6.924], [9.918, 6.445, 10.284], [3.341, 10.189, 11.742], [3.602, 1.123, 5.937], [2.855, 5.14, 12.316], [8.343, 5.433, 6.624], [1.749, 6.509, 8.125], [10.364, 9.911, 12.557], [3.86, 8.246, 17.323], [5.746, 3.326, 8.846], [9.144, 0.918, 9.378], [5.218, 7.31, 10.123], [5.972, 8.356, 9.047], [3.092, 10.142, 5.434], [4.138, 3.494, 8.695], [5.503, 6.152, 18.934], [0.739, 8.084, 22.873], [0.788, 9.835, 24.828], [1.271, 10.691, 18.824], [2.154, 9.834, 23.353], [9.722, 4.879, 19.54], [3.937, 1.101, 18.961], [7.403, 2.827, 23.372], [0.849, 8.205, 20.739], [5.991, 1.082, 22.883], [5.735, 4.754, 20.777], [1.983, 2.698, 20.933], [9.994, 4.578, 24.464], [7.15, 8.269, 19.095], [8.846, 9.831, 24.894], [3.203, 2.998, 18.924], [9.547, 1.137, 19.275], [8.514, 4.577, 23.085], [1.965, 5.53, 16.519], [7.403, 6.328, 23.371], [3.589, 9.832, 24.888], [8.848, 6.331, 24.893], [2.154, 2.833, 23.351], [7.192, 4.418, 19.234], [5.743, 7.877, 20.714], [1.348, 2.701, 17.78], [10.504, 2.898, 15.553], [7.406, 9.829, 23.367], [1.982, 9.902, 21.222], [5.979, 9.54, 16.384], [6.033, 2.827, 24.844], [5.987, 4.577, 22.885], [2.152, 6.334, 23.353], [3.269, 8.084, 23.069], [9.965, 2.807, 21.035], [8.517, 8.079, 23.08], [9.993, 8.08, 24.463], [8.396, 2.822, 19.767], [9.912, 9.866, 21.056], [5.988, 8.073, 22.885], [8.847, 2.827, 24.897], [9.995, 1.08, 24.462], [6.033, 6.326, 24.844], [6.284, 4.886, 17.363], [0.737, 4.582, 22.872], [3.047, 9.714, 18.596], [8.119, 7.919, 15.147], [4.576, 6.357, 21.217], [0.79, 2.833, 24.829], [0.622, 0.998, 20.717], [4.732, 0.547, 14.406], [4.736, 4.581, 24.466], [6.032, 9.83, 24.834], [0.795, 4.445, 20.766], [7.027, 9.717, 21.225], [3.271, 1.081, 23.067], [2.146, 7.97, 19.21], [4.736, 8.08, 24.466], [7.28, 6.364, 21.161], [4.576, 3.205, 20.406], [8.312, 6.352, 19.388], [3.267, 4.586, 23.07], [0.789, 6.331, 24.83], [7.489, 8.422, 16.944], [0.742, 1.087, 22.872], [4.737, 1.08, 24.464], [9.659, 7.795, 19.668], [2.889, -0.013, 16.607], [8.52, 1.08, 23.077], [8.456, 9.828, 19.687], [3.59, 2.832, 24.88], [3.59, 6.334, 24.885], [9.239, 5.461, 15.116], [10.039, 7.429, 13.524], [8.66, 2.765, 17.619], [7.094, 2.946, 21.287], [3.337, 6.3, 18.163], [4.621, 9.398, 20.018], [7.404, 3.827, 11.958], [4.475, 5.022, 14.183], [10.394, 1.004, 17.301], [2.044, 4.744, 19.185], [5.498, 3.145, 14.381], [4.164, 9.371, 15.522], [5.444, 0.931, 20.557], [7.836, 6.401, 17.453], [4.411, 4.045, 17.762], [9.108, 3.532, 14.252], [8.858, 9.728, 17.552], [1.404, 4.134, 11.628], [1.418, 6.328, 21.279], [0.464, 4.436, 17.121], [7.64, 6.197, 13.159], [7.073, 1.062, 19.379], [7.797, 3.466, 16.69]]}, "notes_on_the_results": {"known_limit": "Where our DFT code holds a lanthanide's 4f shell in the core, it uses pslibrary's PAW files with an added f projector. That projector was set by agreement with VASP, so a repeat in VASP isn't wholly independent. "}, "run_times": ["melt and quench of 2 cells with the learned potential PET-MAD, 64 runs (167 atoms): 2,096 to 4,806 s each on 4 vCPUs (AMD EPYC, Intel Xeon).", "r²SCAN relaxation in our DFT code, 128 runs (167 atoms): 538 to 2,374 s each on 16 vCPUs (AMD EPYC, Intel Xeon).", "HSE06 single point in our DFT code, 4 runs (167 atoms): 766 to 1,958 s each on 16 vCPUs (AMD EPYC, Intel Xeon)."]}